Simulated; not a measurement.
{"formula": "Na3AgHf2Se6", "space_group": "C2/m", "property": "refractive index and optical absorption", "method": {"name": "r²SCAN by independent particles, moved to HSE06's gap, without excitons, local fields, phonons or spin–orbit coupling", "program": "dft", "known_error": "In our tests on 54 crystals with direct gaps over 1.2 eV, it missed the refractive index measured below the gap by 3% on average, while Abbe numbers were about a quarter too high, and absorption near the edge was often only half the measured."}, "notes": ["The onsets share the error of HSE06's gap. In our tests on nine compounds of Cu with an early transition metal, HSE06 was usually too wide, by 0.3 eV on average, and in two such oxides of Ag it was within 0.25.", "Coordinates of k are in the reciprocal axes of the conventional cell.", "The remaining notes are on the crystal's structure and ground state.", "r²SCAN puts Cu's and Ag's filled d levels too high, so such a compound's gap is typically 0.6 to 1.1 eV too narrow, and can close."], "caution": "Some of these results are doubtful; see the notes after them.", "structure": {"cell": {"a": 6.869, "b": 11.91, "c": 7.239, "beta": 108.56}, "sites": [["Na", "2a", 0, 0, 0], ["Na", "4g", 0, 0.3434, 0], ["Ag", "2d", 0, 0.5, 0.5], ["Hf", "4h", 0, 0.1688, 0.5], ["Se", "4i", 0.2169, 0, 0.7207], ["Se", "8j", 0.2453, 0.1792, 0.276]], "relaxed_in": "r²SCAN", "starting_structure": "a calculated one from the Alexandria database"}, "values": {"refractive_index_at_long_wavelengths": 2.63, "electronic_permittivity": 6.91, "refractive_index_at_589_nm": 3.01, "refractive_index_at_589_nm_by_polarisation": {"perpendicular to the ab plane": 2.69, "along b": 3.13, "along a": 3.18}, "birefringence_at_long_wavelengths": 0.25, "birefringence_at_589_nm": 0.492, "abbe_number": null, "onset_of_direct_absorption_at_1_per_μm_eV": 2.33, "onset_above_band_gap_eV": 0.3, "onset_of_direct_absorption_at_10_per_μm_eV": 2.49, "direct_absorption_at_589_nm_per_μm": 0.0064, "efficiency_of_an_ideal_solar_cell_0.5_μm_thick_by_direct_absorption_percent": 13.9}, "ground_state": {"method": "r²SCAN", "program": "dft", "energy_above_hull_meV_per_atom": 19, "magnetic_order": "none"}, "notes_on_the_results": {"notes": ["Every transition is moved up by 0.50 eV, which makes the least direct gap 2.04 eV, as in HSE06. That is also its band gap.", "The transition across r²SCAN's least direct gap, at the zone-boundary point k = (0, 1, 0), is forbidden or nearly so: its Kane energy 2|p|²/m is under 0.01 eV. The first transition at that point whose mean Kane energy is 1 eV or more lies 0.29 eV higher.", "Some polarisation reaches 1 per μm at 2.32 eV, and at 2.41 eV all of them do, a spread of 0.10 eV. The first polarisation lies nearly perpendicular to the bc plane and the last nearly perpendicular to the ab plane, 76° apart.", "Up to 9 eV, the mean ε₂, smoothed by 0.1 eV, has peaks of 5.3 at 2.9 eV, 8.6 at 3.8 eV and 8.6 at 6.2 eV.", "Light of 589 nm lies above the direct gap, so the index there is the real part of a complex one, which we haven't tested and which can change fast with the wavelength. The mean index rises by 0.5161 from 656 to 486 nm, for an Abbe number of 3.9, which doesn't count, since the crystal absorbs at or near those wavelengths.", "Sunlight (AM1.5G) offers 13.8 mA/cm² above the band gap of 2.04 eV, of which a film 500 nm thick on a mirror, with no reflection at its front, absorbs 8.7. With only the radiative loss of a perfect absorber with that gap, a film's efficiency would be 13.9%."]}, "run_times": {"this_property": ["HSE06 single point with band energies (12 atoms, 36 k-points, bands at 5 k-points): 49 s on 16 vCPUs (Intel Xeon).", "r²SCAN single point with independent-particle optics (12 atoms, 4×4×4 k-mesh, 160 bands, k·p interpolation between the k-points): 3.2 min on 4 vCPUs (Intel Xeon).", "r²SCAN single point with independent-particle optics (12 atoms, 4×4×4 k-mesh, 1 k-point for the optics, 31 empty bands): 55 s on 4 vCPUs (Intel Xeon).", "Together these used 30 vCPU-minutes."]}}